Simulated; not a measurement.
{"material": "amorphous Si₅₃Zn₃₁Zr₁₆ oxide", "family": "silicate glasses and oxynitrides", "design": {"base": "Si", "second": "Zr", "second_percent": 16, "third": "Zn", "third_percent": 31, "fourth": null, "fourth_percent": 0, "nitrogen": 0}, "nominal_atomic_percent": {"O": 62.83, "Si": 19.7, "Zn": 11.52, "Zr": 5.95}, "method": "One cell of this glass, which learned potentials quenched from the melt and DFT then relaxed. One cell's values scatter about the glass's. Springs kept the hot anions from pairing. So fast a quench leaves more disorder than a real glass has, and the composition may really crystallise or unmix. VASP then calculated the cells in r²SCAN+rVV10 at one k-point, without spin. A cell counts as relaxed if no force is over 0.15 eV/Å. A learned potential proposes how the ions follow a strain or a field, and directions in which it slides are pinned. That can leave one cell's modulus a fifth too high. The moduli are Voigt's averages, an upper bound. Neighbours are counted within 1.32 times the cation's usual distance to its three nearest anions, and their means are over the cations. The mean bond length averages each kind of bond's median. The formation energy is from the elements' crystals and molecules, whose runs had their own cutoff and k-meshes, with no correction. The electrons' responses are plain r²SCAN's. The spectrum is of independent electrons on a finer mesh, with the empty bands raised by HSE06's shift. Tauc's line is fitted where α is 30,000 to 200,000 per cm, and no gap is given where it ends well below the cells' lowest transitions. The index is at 633 nm, from ε∞ in a finite field, with that spectrum's dispersion.", "check_against_measurements": {"summary": "Against measurements on dense films and bulk glasses of oxides and oxynitrides, this method's mean error, and its root-mean-square error in a change, were: density 1% low and 5% (45 cases); Young's modulus 18% low and 21% (29 cases); index 1% high and 3% (34 cases); dielectric constant κ 3% low and 37% (76 cases); Tauc gap 13% low and 23% (31 cases, and 1 with no value). Over amorphous materials of all sorts, they were 1% high and 2% for 50 bond lengths, and 1% high and 13% for 53 coordination numbers. No formation energy or thermal conductivity was compared.", "properties": {"density": {"bar": "met", "least_change_taken_as_resolved": "12%"}, "Young's modulus": {"bar": "missed, with an error in a change of 21% (23% among films), against a bar of 11% and 64% for predicting no change", "least_change_taken_as_resolved": "26%"}, "refractive index": {"bar": "missed, with an error in a change of 4.1% among films, against a bar of 3.5% and 19% for predicting no change", "least_change_taken_as_resolved": "7%"}, "dielectric constant κ": {"bar": "missed, with an error in a change of 37% (45% among films), against a bar of 15% and 90% for predicting no change", "least_change_taken_as_resolved": "57%"}, "Tauc gap": {"bar": "missed, with an error in a change of 23%, against a bar of 9% and 39% for predicting no change", "least_change_taken_as_resolved": "26%"}, "mean bond length": {"bar": "missed, with an error in a change of 2.7% among films, against a bar of 2% and 22% for predicting no change", "least_change_taken_as_resolved": "4%"}, "mean coordination number": {"bar": "missed, with an error in a change of 13% (15% among films), against a bar of 10% and 69% for predicting no change", "least_change_taken_as_resolved": "17%"}}}, "atoms_in_the_cell": {"O": 64, "Si": 20, "Zn": 12, "Zr": 6}, "density_g_per_cm3": 3.282, "youngs_modulus_gpa": 59.071, "mean_coordination": 4.211, "mean_bond_length_angstrom": 1.833, "formation_energy_ev_per_atom": -2.713, "static_dielectric_constant": 6.903, "refractive_index": 1.656, "tauc_gap_ev": 4.621, "bulk_modulus_gpa": 36.957, "shear_modulus_gpa": 23.942, "electronic_dielectric_constant": 2.686, "hse06_gap_between_levels_at_gamma_ev": 4.741, "failures": [], "structure_from_the_learned_potential": {"cubic_cell_side_angstrom": 11.528, "positions_angstrom": {"O": [[11.145, 6.783, 6.697], [5.185, 2.188, 8.936], [6.433, 5.917, 11.466], [8.083, 5.98, 4.886], [10.092, 6.062, 3.17], [4.066, 0.941, 6.836], [6.75, 0.814, 4.257], [8.159, 1.818, 1.722], [6.501, 1.195, 11.238], [3.058, 3.545, 2.058], [8.845, 10.886, 4.976], [8.545, 5.009, 7.269], [8.363, 4.239, 0.692], [1.08, 5.287, 2.484], [6.49, 3.319, 6.936], [3.597, 0.635, 11.506], [11.318, 0.635, 8.628], [6.199, 11.395, 1.751], [8.045, 7.64, 6.943], [1.379, 10.633, 11.385], [3.808, 7.26, 6.096], [1.504, 8.606, 6.295], [6.097, 5.915, 6.474], [5.128, 9.205, 3.455], [10.783, 8.546, 10.967], [1.152, 1.952, 6.615], [1.875, 11.143, 7.454], [8.92, 1.971, 8.925], [3.769, 1.62, 3.646], [9.289, 10.048, 7.452], [6.722, 10.887, 8.891], [3.132, 7.992, 8.383], [11.146, 2.756, 10.074], [1.057, 1.829, 3.725], [4.569, 3.968, 11.246], [7.577, 6.183, 2.311], [2.338, 11.424, 2.258], [8.95, 6.779, 0.23], [8.51, 3.949, 3.288], [10.459, 3.376, 6.972], [0.664, 7.056, 4.36], [4.103, 4.139, 7.347], [2.303, 2.642, 9.409], [4.776, 9.233, 0.003], [9.149, 1.994, 5.199], [7.548, 0.961, 6.753], [3.921, 7.022, 2.629], [9.781, 0.315, 10.651], [11.505, 4.412, 4.657], [5.799, 8.045, 8.448], [2.448, 11.376, 4.902], [1.29, 1.627, 0.668], [5.912, 4.822, 9.075], [0.782, 4.663, 8.684], [4.746, 4.124, 3.876], [8.386, 8.505, 9.921], [3.848, 9.825, 6.51], [1.26, 4.272, 11.302], [11.059, 0.056, 6.106], [10.678, 9.047, 5.355], [5.591, 2.481, 1.928], [10.519, 3.102, 1.867], [10.028, 6.449, 9.434], [4.255, 6.369, 10.038]], "Si": [[0.069, 5.717, 3.655], [5.426, 3.549, 8.147], [3.105, 11.26, 6.371], [8.92, 3.238, 1.863], [0.586, 0.544, 7.259], [2.356, 0.811, 3.593], [1.045, 3.584, 9.86], [9.947, 10.32, 6.031], [0.202, 7.872, 5.68], [9.611, 7.597, 10.524], [7.718, 6.18, 6.443], [10.332, 1.451, 9.624], [2.134, 0.249, 0.638], [8.007, 0.735, 5.195], [7.827, 5.779, 0.745], [6.635, 1.376, 1.339], [8.571, 5.567, 3.433], [5.255, 5.214, 10.612], [2.993, 8.475, 6.854], [4.353, 2.927, 2.869]], "Zn": [[2.892, 2.503, 7.571], [5.399, 4.303, 5.549], [5.811, 0.648, 7.775], [4.258, 8.389, 9.988], [3.936, 2.311, 10.614], [4.643, 8.522, 1.706], [3.086, 5.442, 2.39], [5.903, 10.848, 3.56], [11.11, 10.35, 11.012], [4.374, 7.725, 4.331], [7.826, 0.449, 10.086], [5.203, 11.075, 0.058]], "Zr": [[10.629, 5.393, 7.933], [11.233, 2.565, 5.185], [8.529, 2.811, 7.124], [0.956, 3.351, 1.486], [7.641, 9.125, 8.291], [4.728, 6.524, 7.955]]}}, "structure_relaxed_by_dft": {"cubic_cell_side_angstrom": 11.386, "positions_angstrom": {"O": [[11.002, 6.807, 6.57], [5.099, 2.169, 8.874], [6.787, 5.648, 11.133], [7.89, 6.379, 4.679], [10.068, 5.969, 3.196], [3.999, 1.001, 6.705], [6.488, 0.917, 4.224], [8.141, 1.776, 1.932], [6.519, 1.243, 11.18], [3.02, 3.283, 1.913], [8.619, 10.732, 4.814], [8.471, 4.89, 6.808], [8.715, 4.134, 0.888], [1.177, 5.053, 2.646], [6.329, 3.246, 6.78], [3.538, 0.694, 0.05], [11.105, 0.715, 8.427], [6.151, 11.217, 1.781], [8.033, 7.527, 6.964], [1.448, 10.396, 11.064], [3.655, 7.169, 6.112], [1.45, 8.66, 6.276], [5.995, 5.884, 6.326], [4.702, 9.236, 3.539], [10.909, 8.307, 10.18], [1.144, 1.989, 6.389], [1.802, 11.093, 7.387], [8.709, 1.979, 8.859], [3.821, 1.335, 3.471], [9.176, 9.988, 7.314], [6.56, 10.74, 8.887], [2.99, 7.874, 8.4], [10.939, 2.744, 10.002], [1.163, 1.8, 3.608], [4.617, 3.998, 11.179], [7.677, 6.241, 2.105], [2.212, 11.109, 2.182], [9.298, 6.584, 0.125], [8.242, 4.069, 3.45], [10.304, 3.144, 6.845], [0.795, 7.053, 4.295], [3.978, 4.12, 7.257], [2.245, 2.613, 9.361], [4.531, 9.187, 0.081], [8.921, 1.965, 5.039], [7.409, 0.867, 6.67], [4.011, 6.819, 2.633], [9.691, 0.234, 10.478], [0.018, 4.495, 4.914], [5.735, 8.047, 8.172], [2.393, 11.13, 4.844], [1.092, 1.469, 0.666], [5.852, 4.775, 8.899], [0.778, 4.6, 8.577], [4.428, 3.983, 3.852], [8.321, 8.3, 9.826], [3.815, 9.739, 6.6], [1.166, 4.192, 11.288], [10.874, 0.138, 5.895], [10.534, 9.006, 5.149], [5.634, 2.494, 1.966], [10.44, 2.946, 2.639], [9.74, 6.121, 9.052], [4.424, 6.412, 10.039]], "Si": [[0.171, 5.653, 3.749], [5.305, 3.495, 8.017], [3.051, 11.145, 6.326], [8.871, 3.187, 2.211], [0.528, 0.629, 7.07], [2.331, 0.647, 3.505], [0.984, 3.559, 9.807], [9.77, 10.239, 5.856], [0.224, 7.886, 5.571], [9.64, 7.358, 10.117], [7.612, 6.186, 6.258], [10.147, 1.452, 9.493], [2.066, 0.163, 0.573], [7.789, 0.717, 5.075], [8.116, 5.652, 0.651], [6.646, 1.336, 1.421], [8.481, 5.693, 3.385], [5.387, 5.175, 10.496], [2.904, 8.413, 6.88], [4.294, 2.75, 2.805]], "Zn": [[2.725, 2.571, 7.466], [5.241, 4.297, 5.449], [5.669, 0.606, 7.715], [3.74, 8.32, 10.084], [3.888, 2.372, 10.547], [4.432, 8.486, 1.788], [3.159, 5.226, 2.441], [5.477, 10.883, 3.57], [11.053, 10.113, 10.541], [4.206, 7.611, 4.348], [7.733, 0.441, 9.969], [5.159, 10.979, 0.056]], "Zr": [[10.562, 5.203, 7.558], [11.009, 2.545, 4.919], [8.35, 2.726, 6.99], [0.945, 3.171, 1.592], [7.565, 9.03, 8.222], [4.703, 6.503, 7.914]]}}, "run_times": ["melt and quench on the learned potential PET-MAD-S 1.6 (with VASP's single points, to correct its pressure), 6 runs (100 to 102 atoms): 3,096 to 11,561 s each on 4 vCPUs (AMD EPYC, Intel Xeon).", "r²SCAN+rVV10 relaxation in VASP, 6 runs (100 to 102 atoms): 821 to 1,945 s each on 16 vCPUs (AMD EPYC, Intel Xeon).", "r²SCAN response to a field in VASP, 4 runs (100 to 102 atoms): 1,088 to 3,274 s each on 16 vCPUs (AMD EPYC, Intel Xeon).", "r²SCAN response to a field in VASP (again, by damped steps, as the Born charges had missed their sum rule) (102 atoms): 3,905 s on 16 vCPUs (AMD EPYC).", "r²SCAN+rVV10 force constants in VASP, 4 runs (100 to 102 atoms): 1,039 to 1,553 s each on 16 vCPUs (AMD EPYC).", "r²SCAN+rVV10 elastic constants in VASP, 6 runs (100 to 102 atoms): 1,652 to 3,246 s each on 16 vCPUs (AMD EPYC, Intel Xeon).", "HSE06 levels in VASP, 4 runs (100 to 102 atoms): 237 to 284 s each on 16 vCPUs (AMD EPYC, Intel Xeon).", "r²SCAN optical spectrum in VASP, 4 runs (100 to 102 atoms): 451 to 1,271 s each on 16 vCPUs (AMD EPYC, Intel Xeon)."]}